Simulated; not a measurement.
{"formula": "BaTa4O11", "space_group": "P6_322", "property": "relaxed structure and formation energy", "method": {"name": "r²SCAN", "program": "dft", "known_error": "On oxides and halides in our tests, it missed measured formation enthalpies by 0.07 eV per atom and volumes by 1% on average. Its competing phases and elements may have used one too. Put on one zero, their energies agreed within 0.13 meV per atom in nine of ten, but about one magnetic run in fifty ended in another state."}, "notes": ["A learned potential took the relaxation's first steps, and DFT finished it. No distortion of lower symmetry was looked for, except any that an order of spins or orbitals brings, so the crystal may be unstable against one.", "The values with spin–orbit coupling rest on a further run, with no atom moved. All the others leave it out.", "The hull is built from a list of measured and predicted phases of these elements, in the same method. Most of those were relaxed by a learned potential and then loosely by DFT, which in a few left the potential's cell as it was.", "In our tests the cohesive energies of 22 transition metals missed by 0.4 eV per atom on average, and a compound carries its elements' errors in proportion.", "A label such as Ta1 counts that element's sites, in the structure's order.", "The formation energy is relative to bcc Ba, bcc Ta and O₂ molecules.", "The relaxed crystal is itself among the listed phases, one from the Materials Project.", "In a wide-gap oxide of Ti, V, Nb, Ta, Mo or W, the gap in r²SCAN is typically 0 to 15% below the measured edge of absorption, by our tests.", "With spin–orbit coupling a gap in r²SCAN is usually too narrow, so it needn't be nearer the real one than the gap without."], "caution": "Some of these results are doubtful; see the notes after them.", "structure": {"cell": {"a": 6.316, "c": 12.463}, "sites": [["Ba", "2c", "1/3", "2/3", 0.25], ["Ta", "2d", "1/3", "2/3", 0.75], ["Ta", "6g", 0.6459, 0, 0], ["O", "4f", "1/3", "2/3", 0.0327], ["O", "6g", 0.243, 0, 0], ["O", "12i", 0.0713, 0.4349, 0.6523]], "relaxed_in": "r²SCAN", "before_relaxation": {"source": "a calculated one from the Materials Project", "space_group": "P6_322", "cell": {"a": 6.327, "c": 12.495}, "sites": [["Ba", "2c", "1/3", "2/3", 0.25], ["Ta", "2d", "1/3", "2/3", 0.75], ["Ta", "6g", 0.6459, 0, 0], ["O", "4f", "1/3", "2/3", 0.0327], ["O", "6g", 0.2433, 0, 0], ["O", "12i", 0.0722, 0.4346, 0.6522]]}}, "values": {"formation_energy_eV_per_atom": -3.186, "energy_above_hull_meV_per_atom": 12, "cohesive_energy_eV_per_atom": 7.26, "band_gap_eV": 3.98, "gap_is_direct": false, "least_direct_gap_eV": 4.1, "density_g_per_cm3": 8.0, "volume_Å3_per_atom": 13.46, "magnetic_order": "none", "formation_energy_with_spin_orbit_eV_per_atom": -3.182, "band_gap_with_spin_orbit_eV": 3.77, "least_direct_gap_with_spin_orbit_eV": 3.93, "dimensions_of_bonding": 3, "is_polar": false, "nearest_neighbours_Å": {"Ta–O": 1.96, "Ba–O": 2.6}, "neighbours": {"Ba": "8 O (6 at 2.60 and 2 at 2.71 Å)", "Ta1": "6 O at 1.99 Å [TaO₆ octahedron, angles 86 to 101°]", "Ta2": "7 O (6 at 1.96 to 2.08 and 1 at 2.54 Å) [distorted TaO₇ pentagonal bipyramid]", "O1": "3 Ta at 2.08 Å and 1 Ba at 2.71 Å", "O2": "3 Ta (2 at 1.98 and 1 at 2.54 Å, the nearest two 156° apart)", "O3": "2 Ta at 1.96 and 1.99 Å (142° apart) and 1 Ba at 2.60 Å"}, "shortest_distances_of_other_pairs_Å": {"Ta–Ta": 3.54, "Ba–Ta": 3.65}, "lowest_mixture_of_other_formulas": [{"formula": "BaTa2O6", "space_group": "Pbam", "share_of_atoms": 0.562, "formation_energy_eV_per_atom": -3.283, "structure_is_by_analogy": true}, {"formula": "Ta2O5", "space_group": "C2/c", "share_of_atoms": 0.438, "formation_energy_eV_per_atom": -3.09, "structure_is_by_analogy": true}], "energy_above_that_mixture_meV_per_atom": 12}, "notes_on_the_results": {"notes": ["In a separate calculation of its elastic constants at 0 K, a strain lowered the structure's energy, so it came out mechanically unstable. These values are for it undistorted.", "Another structure of this formula, one built by analogy with a form of PbTa₄O₁₁, in space group R32, lies 11 meV per atom below the crystal. That structure has a formation energy of −3.197 eV per atom and 13.2 Å³ per atom, and is listed with 32 atoms in its primitive cell. On its own mesh of k-points, that structure's gap is 3.8 eV in r²SCAN.", "No moments survive from a start with parallel spins.", "The band gap is indirect, from a point near k = (0, 0, 0.42) to a point near k = (0.33, 0.33, 0.14). The least direct gap lies at a point near k = (0.33, 0.33, 0.08). Here k is in the reciprocal axes of the conventional cell."]}, "run_times": {"relaxation_and_ground_state": ["The learned potential PET-MAD, first guess at the structure, which DFT may not use (32 atoms): 15 s on 4 vCPUs (Intel Xeon).", "r²SCAN single point, 3 runs (32 atoms): from 13 s (32 k-points) to 33 s (32 k-points, spin-polarised) on 4 vCPUs (AMD EPYC), summing to 77 s.", "r²SCAN relaxation (32 atoms, 32 k-points, 5 steps): 10 s on 16 vCPUs (AMD EPYC).", "r²SCAN single point with band energies, 3 runs (32 atoms, 32 k-points): from 14 s (bands at 36 k-points) to 21 s (bands at 43 k-points) on 16 vCPUs (AMD EPYC), summing to 52 s.", "r²SCAN+SOC single point with band energies, 2 runs (32 atoms, 32 k-points): 36 s (with a search for the band edges over many further k-points) and 38 s (bands at 13 k-points) on 16 vCPUs (AMD EPYC).", "Together these used 42 vCPU-minutes."]}}